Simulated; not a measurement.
{"formula": "Na2PbZnF8", "space_group": "Cmmm", "property": "refractive index and optical absorption", "method": {"name": "r²SCAN by independent particles, moved to HSE06's gap, without excitons, local fields, phonons or spin–orbit coupling", "program": "dft", "known_error": "In our tests on 54 crystals with direct gaps over 1.2 eV, it missed the refractive index measured below the gap by 3% on average, while Abbe numbers were about a quarter too high, and absorption near the edge was often only half the measured."}, "notes": ["If p, d or f levels of Pb form a band edge, spin–orbit coupling mixes them, which can brighten a weak or forbidden transition, though not one that parity forbids, and can shrink the spread between polarisations.", "The onsets rest on HSE06's gap, which is too narrow in such halides, and leave out excitons, which lower a real edge and so take back part of that error. In our tests on five, that gap lay from 1.5 eV under the measured edge of absorption to 0.3 above it.", "The remaining notes are on the crystal's structure and ground state.", "The gap of a halide in r²SCAN is typically 25 to 35% too narrow, by our tests."], "structure": {"cell": {"a": 6.877, "b": 7.287, "c": 6.754}, "sites": [["Na", "4k", 0, 0, 0.2683], ["Pb", "2b", 0.5, 0, 0], ["Zn", "2c", 0.5, 0, 0.5], ["F", "4g", 0.2016, 0, 0], ["F", "4h", 0.2304, 0, 0.5], ["F", "8n", 0, 0.315, 0.2373]], "relaxed_in": "r²SCAN", "starting_structure": "a calculated one from the Alexandria database"}, "values": {"refractive_index_at_long_wavelengths": 1.47, "electronic_permittivity": 2.17, "refractive_index_at_589_nm": 1.49, "refractive_index_at_589_nm_by_polarisation": {"along a": 1.49, "along b": 1.45, "along c": 1.52}, "birefringence_at_long_wavelengths": 0.059, "birefringence_at_589_nm": 0.065, "abbe_number": 46, "onset_of_direct_absorption_at_1_per_μm_eV": 4.64, "onset_above_band_gap_eV": 0.44, "onset_of_direct_absorption_at_10_per_μm_eV": 4.98, "direct_absorption_at_589_nm_per_μm": 0, "efficiency_of_an_ideal_solar_cell_0.5_μm_thick_by_direct_absorption_percent": 0.0}, "ground_state": {"method": "r²SCAN", "program": "dft", "energy_above_hull_meV_per_atom": 48, "magnetic_order": "none"}, "notes_on_the_results": {"notes": ["Every transition is moved up by 1.64 eV, which makes the least direct gap 4.48 eV, as in HSE06. The band gap in HSE06 is 4.21 eV, and without phonons nothing is absorbed between the two.", "The transition across r²SCAN's least direct gap, at Γ, is forbidden or nearly so: its Kane energy 2|p|²/m is under 0.01 eV. No transition at that point up to 3.0 eV higher has a mean Kane energy of 1 eV.", "Some polarisation reaches 1 per μm at 4.57 eV, and at 5.45 eV all of them do, a spread of 0.88 eV. By axis, it is first reached at 5.45 eV along a, 5.10 eV along b and 4.57 eV along c.", "Up to 11 eV, the mean ε₂, smoothed by 0.1 eV, has peaks of 0.47 at 5.0 eV, 0.86 at 6.8 eV, 0.81 at 7.3 eV and 2.2 at 9.2 eV."]}, "run_times": {"this_property": ["HSE06 single point with band energies (12 atoms, 64 k-points, bands at 1 k-point): 16 s on 16 vCPUs (Intel Xeon).", "r²SCAN single point with independent-particle optics (12 atoms, 96 k-points, 48-point k-mesh for the optics, 87 bands, k·p interpolation between the k-points): 61 s on 4 vCPUs (Intel Xeon).", "r²SCAN single point with independent-particle optics (12 atoms, 96 k-points, 1 k-point for the optics, 20 empty bands): 18 s on 4 vCPUs (Intel Xeon).", "Together these used 9.5 vCPU-minutes."]}}